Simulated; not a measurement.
{"formula": "GdZnGa", "space_group": "P6_3/mmc", "property": "electric field gradients and quadrupole couplings", "method": {"name": "r²SCAN", "program": "dft", "known_error": "In our tests on 74 crystals, none a known magnet or with a U, 83 quadrupole couplings lay typically 10% from the measured ones, but small ones can be far off, and in four salts with nearly degenerate d orbitals Fe's Mössbauer splittings were mostly 1.6 to 3 times too large."}, "notes": ["The gradients are for atoms at rest. Vzz is the tensor's principal value of largest size. A coupling is the size of eQVzz/h, for the isotope's tabulated quadrupole moment Q (Stone, IAEA, INDC(NDS)-0833, 2021).", "Spin–orbit coupling is left out, which can move the gradients at and beside Gd. In our tests it moved some heavy elements' by next to nothing, and Bi's in Bi₂Se₃ by over half.", "The gradient at Gd is less sure than the known error says: in our tests on three metals, Gd's was 0.4 to 1.6 times the measured one.", "The gradients are those of the magnetic state, whose order, uneven filling of the orbitals or slight distortion can give a site a gradient or an asymmetry that the structure's symmetry forbids. Where it makes a site's atoms differ, the largest is given. An NQR line leaves out the hyperfine field of that order, which would split it.", "The remaining notes are on the crystal's structure and ground state.", "A real form can lie above another if it is made at high pressure or temperature. DFT can also misrank two forms, as r²SCAN puts rutile above anatase, and hcp Co above bcc.", "r²SCAN can choose the wrong magnetic order in a metal."], "caution": "Some of these results are doubtful; see the notes after them.", "values": {"sites": {"Gd": {"Vzz_1e21_V_per_m2": -3.7, "asymmetry": 0.0, "isotope": "155Gd", "quadrupole_coupling_size_MHz": 114, "highest_NQR_line_MHz": 56.9}, "Zn": {"Vzz_1e21_V_per_m2": 6.74, "asymmetry": 0.0, "isotope": "67Zn", "quadrupole_coupling_size_MHz": 19.9, "highest_NQR_line_MHz": 5.97}, "Ga": {"Vzz_1e21_V_per_m2": 5.21, "asymmetry": 0.0, "Vzz_axis": "along c", "isotope": "69Ga", "quadrupole_coupling_size_MHz": 21.5, "highest_NQR_line_MHz": 10.8}}}, "structure": {"cell": {"a": 4.406, "c": 7.296}, "sites": [["Gd", "2a", 0, 0, 0], ["Zn", "2c", "1/3", "2/3", 0.25], ["Ga", "2d", "1/3", "2/3", 0.75]], "relaxed_in": "r²SCAN", "starting_structure": "a calculated one from the Materials Project"}, "ground_state": {"method": "r²SCAN", "program": "dft", "energy_above_hull_meV_per_atom": 19, "magnetic_order": "ferromagnetic"}, "notes_on_the_results": {"notes": ["By Löwdin's projections, Ga's p orbital along the axis of Vzz holds 0.94 electrons, and the two across it 1.02 each on average. These counts move charge from anions to cations, so they compare only between sites with like neighbours, and to about 0.03 electron. In our tests an imbalance of under 0.2 electron followed the gradient poorly.", "At Gd and Zn, a coarser mesh of k-points may change the gradient by up to a quarter, or by 0.04 × 10²¹ V/m² where it is small.", "The remaining notes are on the crystal's structure and ground state.", "The crystal lies 19 meV per atom above another structure of this formula, one built by analogy with a form of ErZnGa, in space group P6_3mc."]}, "run_times": {"this_property": ["r²SCAN single point with electric field gradients, 2 runs (6 atoms, spin-polarised): 28 s (2,025 k-points) and 37 s (3,971 k-points) on 16 vCPUs (AMD EPYC).", "r²SCAN single point (6 atoms, 1,008 k-points, spin-polarised): 54 s on 4 vCPUs (AMD EPYC).", "Together these used 21 vCPU-minutes."]}}